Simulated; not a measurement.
{"formula": "AgZn3InS5", "space_group": "P1", "property": "point defect", "of": {"defect": "Ag vacancy", "site": ["Ag", "1a", 0, 0, 0]}, "method": {"name": "HSE06 supercell at one k-point, with the atoms held where r²SCAN left them after a search in PBEsol, and corrected for its size", "program": "VASP 6.6.1, with our DFT code for the band gap and the permittivities, and pydefect 0.10.1 for the correction", "known_error": "This sort of defect wasn't checked systematically, but donors' levels deeper than 0.1 eV were 0.3 eV from measured ones on average, and anion vacancies' 0.5 eV; it binds localised holes less deeply than our study in r²SCAN, by up to 2 eV in the widest gaps."}, "notes": ["Charges from +1 to −1 were calculated, in a supercell of 80 atoms whose images lie 12.2 Å apart. There, at one mean-value k-point, away from Γ, VASP relaxed nine defect structures with PBEsol, and then, with r²SCAN, the best at each charge that the defect held. A relaxation stops, often at its first step in the second functional, once it is predicted to gain under 4 meV more in the first or 8 meV in the second, and that gain is counted. One that runs out of steps may have up to 50 meV left. The size correction (after Kumagai and Oba) uses a static permittivity of 8.7 to 9.1 by axis. Of two sites it is on the one that is lowest at a charge of −1, by 0.13 eV in PBEsol. Its other charges were started only there, and on another site its levels may differ.", "The remaining notes are on the crystal's structure and ground state.", "r²SCAN puts Cu's and Ag's filled d levels too high, so such a compound's gap is typically 0.6 to 1.1 eV too narrow, and can close."], "caution": "Some of these results are doubtful; see the notes after them.", "values": {"host_band_gap_eV": 2.41, "stable_charges": [0, -1], "further_charges_may_be_stable": true, "transition_levels": [{"charges": "0/-1", "above_valence_band_eV": 0.12, "below_conduction_band_eV": 2.29, "kind": "shallow acceptor"}]}, "structure": {"cell": {"a": 6.433, "b": 6.788, "c": 10.397, "alpha": 70.84, "beta": 89.95, "gamma": 89.91}, "sites": [["Ag", "1a", 0, 0, 0], ["Ag", "1a", 0.498, 0.5224, 0.6046], ["Zn", "1a", 0.0013, 0.1942, 0.5921], ["Zn", "1a", 0.4951, 0.9396, 0.7926], ["Zn", "1a", 0.4966, 0.3366, 0.0077], ["Zn", "1a", 0.496, 0.1272, 0.4069], ["Zn", "1a", 0.9893, 0.3921, 0.2111], ["Zn", "1a", 0.9945, 0.8012, 0.4052], ["In", "1a", 0.4966, 0.7371, 0.1987], ["In", "1a", 0.9962, 0.603, 0.803], ["S", "1a", 0.3585, 0.8151, 0.3969], ["S", "1a", 0.3602, 0.1768, 0.5982], ["S", "1a", 0.3605, 0.3867, 0.2072], ["S", "1a", 0.3802, 0.6019, 0.8181], ["S", "1a", 0.3932, 0.0177, 0.9891], ["S", "1a", 0.8579, 0.9498, 0.785], ["S", "1a", 0.8591, 0.3456, 0.0143], ["S", "1a", 0.8622, 0.1266, 0.4004], ["S", "1a", 0.8807, 0.7168, 0.2165], ["S", "1a", 0.8926, 0.5239, 0.596]], "relaxed_in": "r²SCAN", "starting_structure": "a calculated one from the Materials Project"}, "ground_state": {"method": "r²SCAN", "program": "our DFT code", "energy_above_hull_meV_per_atom": 15, "magnetic_order": "none"}, "notes_on_the_results": {"notes": ["VASP then ran HSE06 on two of the defect's structures and on the perfect cell, with the atoms held. Those are the states that were stable in r²SCAN or might become so, and the hybrid hasn't tested any other charge. The valence-band top is the perfect cell's highest level, moved by r²SCAN's step from its k-point to the true top, and the gap of 2.4 eV is HSE06's by our DFT code.", "As the Fermi level rises through the gap, the defect's charge goes from 0 to −1. (0/−1) is shallow: no deeper state of its hole was found, and a hydrogen-like model with a calculated band mass of 0.71 free-electron masses binds it by roughly 0.12 eV. No positive state was found to be stable in the gap (but no starting structure put a second hole into the first one's distortion).", "Counting from the valence-band top, the study from r²SCAN's energies, in the same gap, has (0/−1) at 0.27 eV. That study's energy at a charge of 0 isn't plain r²SCAN's, whose self-interaction tends to spread a carrier. The trapped hole's energy is taken from its orbital, as calculated in the same structure without that carrier.", "At a charge of −1, its 4 nearest S (at first 2.53 to 2.56 Å away) move about 0.1 Å inwards.", "A shallow level's depth isn't the hybrid's own, since the model takes its mass and permittivity from the study in r²SCAN. HSE06 often makes so wide a gap too narrow, by a few tenths of an eV or, in the widest, by over 2 eV, so levels may lie further from one edge or both than is given, and one just inside the true gap may be missed."]}, "run_times": {"this_property": ["Our DFT code, r²SCAN single point (20 atoms, 24 k-points): 15 s on 4 vCPUs (AMD EPYC).", "Our DFT code, HSE06 single point (20 atoms, 24 k-points): 79 s on 32 vCPUs (AMD EPYC).", "Our DFT code, r²SCAN single point with band energies (20 atoms, 54 k-points, bands at 4 k-points): 31 s on 4 vCPUs (AMD EPYC).", "Our DFT code, r²SCAN DFPT Γ-point phonons, permittivity and Born charges with their ground state (20 atoms, 36 k-points, further k-points of its own for the field's response): 11 s on one H100 GPU.", "pydefect, finite-size charge corrections, 15 runs: 2 s each on 4 vCPUs (AMD EPYC), summing to 30 s.", "Its runs, timed or not, include those on the perfect crystal, and the semilocal search for the defect's structures."]}}